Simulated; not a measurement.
{"formula": "HfZr2Co2", "space_group": "P4/mbm", "property": "optical response and colour of a metal", "method": {"name": "r²SCAN", "program": "dft", "known_error": "In our tests on 21 metals, its reflectance near 633 nm missed the measured one by 4 percentage points in the median, but by 19 to 28 in copper, TiN and AuAl₂, and in an earlier test by 38 in VN."}, "notes": ["The spectrum is that of independent particles, without local fields or spin–orbit coupling. The free electrons' damping isn't calculated, but taken as 0.1 eV. The transitions between bands are smeared by 0.1 eV, and their lifetimes, which would smooth peaks and dips, are left out.", "A reflectance is a flat surface's at normal incidence, and the colour is that of its mirror reflection in daylight. They and ε are means over polarisations. The film is free-standing and has that mean ε, and the sunlight is AM1.5G. The sphere is far smaller than the wavelength, and a value for a range is a mean over photon energy.", "These are the figures of the magnetic order that is given, and can change much with that order. The plasma energy and colour can be far off if the moments are false.", "The lowest plasmon is taken as the first energy at which ε₁ rises through zero with an ε₂ under 2, or under 5 if that zero is sharp. The strongest peak of energy loss can lie far higher. Over 8 eV ε₁ often grazes zero, so the plasmon can be many eV wide, and another zero could have counted. Its energy hasn't been tested against measurement.", "The remaining notes are on the crystal's structure and ground state.", "r²SCAN puts the magnetic metals Cr, Fe and Co too low in energy beside many of their compounds, so one that has been made can seem unstable, most of all where that element is among its competing phases.", "r²SCAN can give a metal moments that are too large, or that the real one lacks, and can choose the wrong order."], "values": {"unscreened_plasma_energy_of_free_electrons_eV": 2.7, "least_unscreened_plasma_energy_over_polarisations_eV": 2.11, "polarisation_of_plasmon_and_onset": "along c", "lowest_plasmon_eV": 17.19, "interband_onset_eV": null, "reflectance_percent": {"450 nm": 57, "550 nm": 58, "633 nm": 58, "650 nm": 59}, "permittivity_at_633_nm": {"ε1": -1.7, "ε2": 24}, "interband_ε2": {"0.5 eV": 62, "0.75 eV": 51, "1 eV": 50, "1.25 eV": 50, "1.5 eV": 39, "2 eV": 24, "3 eV": 15, "5 eV": 9.5}, "plasmonic_quality_−ε1/ε2_at_633_nm": 0.07, "colour_CIELAB": {"L*": 81, "a*": 0, "b*": 1, "C*": 1}, "sunlight_absorbed_by_an_opaque_piece_percent": 38, "daylight_through_a_10_nm_film_percent": 19, "width_of_hyperbolic_range_eV": 0.0, "absorption_of_a_small_sphere_in_water_um2_per_um3": {"400 to 700 nm": 13, "700 to 1350 nm": 3.5}, "mean_interband_ε2_from_800_to_2500_nm": 50}, "structure": {"cell": {"a": 7.295, "c": 3.291}, "sites": [["Hf", "2a", 0, 0, 0], ["Zr", "4h", 0.1635, 0.6635, 0.5], ["Co", "4g", 0.3686, 0.8686, 0]], "relaxed_in": "r²SCAN", "starting_structure": "a calculated one from the Alexandria database"}, "ground_state": {"method": "r²SCAN", "program": "dft", "energy_above_hull_meV_per_atom": 161, "magnetic_order": "antiferromagnetic"}, "notes_on_the_results": {"notes": ["The free electrons' plasma energy is 2.70 eV (2.1 across c and 3.6 along c). The plasmon is given for light polarised along c, where the crystal conducts best. That polarisation's ε₁ first rises through zero at 0.88 eV, but with an ε₂ of 51 that is too damped to count as a plasmon. The lowest zero that is sharp, or has little loss, is the plasmon at 17.19 eV.", "For light polarised along c, the ε₂ of the transitions between bands is already over 1 at 0.3 eV, the lowest energy that is looked at, so no onset is given. A clear window, in which it stays under 1 just above the plasmon, is looked for only where the plasmon lies under 5 eV.", "At 633 nm, depending on the polarisation, it reflects 57% across c and 61% along c, a contrast of 4 points.", "The absorption of a small sphere of it in water has no strong, clear peak between 0.5 and 5 eV, but rises to 55 μm² per μm³ by 5 eV. The sphere's plasmon needs ε₁ near −3.5 and a small ε₂.", "From 0.42 eV to 0.87 eV, ε₁ is negative for one polarisation and positive for another, and that is the widest of several such stretches. But to count as hyperbolic it has to be larger in size than ε₂ in both, and no such range is 0.05 eV wide. Within that stretch it comes nearest at 0.47 eV, where ε is 9.0 + 59i across c and −14 + 91i along c."]}, "run_times": {"this_property": ["r²SCAN single point with independent-particle optics (10 atoms, 500 k-points, 188 bands, k·p interpolation between the k-points, spin-polarised): 2.6 min on 16 vCPUs (Intel Xeon)."]}}